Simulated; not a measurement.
{"material": "amorphous SiO₂/largely crystalline HfO₂ with an oxide layer of In", "family": "dipole layers between amorphous silica and largely crystalline hafnia", "design": {"dopant": "In", "codopant": null, "share": 50}, "added_cations_1e14_per_cm2": {"In": 7.26}, "method": "Learned potentials made this structure. NEP89 quenched the two films, and PET-MAD relaxed them, and then, with every mass set to 25 u, melted the middle of the stack at 5000 K, held it at 3200 K for 4.5 ps, cooled it to 1400 K in 9 ps and then to 100 K, and relaxed it. r²SCAN at 500 eV (PAW, Γ point, dipole correction) then relaxed it for up to 12 steps, towards 0.12 eV/Å. Atoms tagged 0 stayed where the potentials put them, and those tagged 2 moved as one body. The undoped stacks' and crystalline oxides' values were calculated beforehand in the DFT code, with the same PAW files. A threshold shift is the vacuum step of a blank, which is the same stack with a layer of HfO₂, less this stack's.", "check_against_measurements": "This method missed its check: for six elements, differences between mean shifts were 0.32 V off, where 0.25 was allowed and predicting no change gives 0.44. That supports a large change's direction, and not its size. The other quantities are unchecked. No measured shift was compared for In.", "limits": "There is no silicon channel, gate metal or fixed charge, and the layer was put at the interface by hand. The potentials have no explicit long-range electrostatics. PET-MAD's energies favour large dipoles more than r²SCAN's do, so it probably exaggerates differences between layers. The slab's free faces can set its gap. The melt's height is fixed by an assumed volume for each oxide, which the added thickness mostly repeats.", "note": "This is one small glass. Its step scatters from glass to glass by 0.6 to 1.2 V, depending on the layer, so only the mean of many is a prediction. A state's shares are as the DFT code divides it among the atoms, and another division would give other shares.", "zero_of_the_shifts": "The blank only adds HfO₂ to HfO₂, which should shift nothing, yet its vacuum step lies 0.26 ± 0.05 V from that of the stack with no layer, for an unknown cause. So the zero of these shifts is unsure by about that much, and those from the blank were mostly more negative than the measured ones. This layer's mean shift is negative from the blank and positive from the stack with no layer, so the calculation doesn't show which way it moves a threshold.", "threshold_shift_of_all_cells_V": {"mean": -0.026, "standard_error": 0.066, "cells": 124, "mean_from_the_stack_with_no_layer": 0.25}, "r2SCAN": {"vacuum_step_hafnia_less_silica_eV": -2.164, "slab_gap_eV": 2.912, "highest_filled_state_shares": {"O": 0.95, "Si": 0.03, "Hf": 0.0, "In": 0.01}, "lowest_empty_state_shares": {"O": 0.54, "Si": 0.02, "Hf": 0.07, "In": 0.37}, "threshold_shift_V": 0.556, "largest_force_left_eV_per_angstrom": 0.101, "dopants": {"In": {"effective_coordination_number": 4.76, "oxygen_bond_angstrom": 2.119, "share_of_its_oxygens_on_Si": 0.47, "share_of_its_oxygens_on_Hf": 0.6}}, "Si_O_Si_bridges": 41, "oxygens_on_one_Si": 14, "O_O_bonds": 0}, "structure_from_the_learned_potentials": {"cell_angstrom": [10.5, 10.5, 29.0], "elements": "O O O Si O Si O Si O O O Si Si O Si O Si O O Si O O O Si Si O O O Si Si O Si O Si O Si O Si O Si O O Si O Si O O O O Si O O O O O O O O O O Si O Si O Si O O O O O Si O Hf Hf O Hf O O O O O O Hf O Hf Hf O Hf O Hf O O O O O Hf Hf Hf O O Hf O Hf O O O O Hf Hf O O O Hf O O O Hf O O Hf O O O Hf O O O O O O Hf O Hf O O O Hf O O Hf O O Hf O In In O In In O O O In In O O O O O O In O O In", "tags": "11101001101000111110100100000011100101010110010010110101001111001000111022211212212212111122111211121212112121212212112221222121211121221212122111111111111111111111", "positions_angstrom": [[2.538, 5.878, 10.065], [3.209, 3.703, 14.964], [4.613, 0.317, 9.913], [3.048, 6.274, 8.552], [6.033, 6.115, 10.133], [3.704, 4.766, 6.087], [3.866, 1.414, 7.597], [2.408, 9.402, 11.65], [9.956, 9.982, 14.705], [5.513, 8.206, 5.472], [7.384, 5.316, 12.358], [8.765, 9.824, 6.405], [5.03, 0.634, 8.414], [2.208, 0.648, 5.648], [8.954, 9.747, 13.397], [7.205, 7.471, 16.281], [5.676, 7.36, 9.13], [8.895, 0.5, 12.408], [8.289, 1.521, 10.003], [8.962, 6.721, 6.596], [3.166, 5.007, 12.577], [8.94, 5.704, 7.876], [10.147, 10.12, 5.56], [2.039, 5.067, 11.409], [7.987, 1.631, 8.391], [7.657, 6.452, 5.625], [0.04, 3.918, 9.033], [5.44, 9.821, 7.522], [5.764, 9.775, 5.915], [8.961, 4.293, 8.672], [9.41, 8.36, 12.728], [5.202, 9.69, 10.931], [0.785, 1.467, 9.349], [3.611, 1.467, 5.997], [2.461, 5.691, 5.484], [3.608, 7.662, 15.259], [8.666, 0.412, 7.594], [7.006, 4.025, 13.273], [1.766, 6.825, 7.73], [0.841, 10.339, 9.201], [6.324, 6.992, 7.669], [8.01, 4.367, 9.977], [3.96, 4.729, 13.966], [6.371, 1.542, 8.464], [6.106, 6.777, 6.064], [7.804, 0.632, 16.312], [8.414, 3.063, 7.742], [5.112, 5.533, 5.661], [2.073, 9.88, 10.142], [1.471, 6.856, 6.122], [6.092, 8.684, 9.989], [10.029, 9.596, 9.731], [4.819, 0.511, 5.32], [0.668, 5.695, 12.08], [8.879, 8.308, 7.001], [2.173, 0.036, 12.794], [3.632, 4.993, 7.707], [3.628, 3.132, 5.674], [7.554, 9.478, 14.234], [10.021, 2.661, 11.427], [8.62, 1.858, 11.546], [4.1, 6.202, 14.696], [1.202, 9.896, 6.067], [1.726, 8.403, 5.587], [7.492, 5.708, 10.763], [1.096, 9.805, 7.671], [4.09, 7.516, 8.75], [7.354, 10.024, 5.588], [5.411, 4.072, 13.565], [1.841, 3.534, 10.869], [0.557, 2.848, 10.171], [10.402, 6.494, 5.854], [4.186, 9.356, 23.246], [9.443, 9.352, 23.258], [5.332, 0.603, 23.68], [3.218, 9.278, 19.556], [4.559, 2.51, 17.921], [0.406, 2.351, 21.861], [9.851, 2.134, 17.901], [5.658, 5.855, 21.861], [5.329, 4.106, 23.675], [4.317, 7.64, 19.52], [4.182, 5.853, 23.245], [8.188, 2.352, 21.675], [8.42, 9.074, 16.116], [1.524, 0.603, 22.143], [4.333, 4.079, 19.994], [0.544, 7.586, 18.43], [1.909, 0.724, 19.898], [8.394, 5.887, 19.564], [0.409, 9.353, 21.863], [8.184, 5.855, 21.674], [1.807, 7.528, 20.041], [7.173, 2.536, 17.944], [5.068, 0.833, 15.855], [1.518, 7.602, 22.139], [5.777, 4.079, 18.544], [3.113, 2.496, 19.549], [3.998, 8.957, 14.349], [2.892, 0.608, 23.619], [0.718, 0.596, 18.185], [0.086, 7.598, 23.673], [3.208, 5.85, 19.5], [5.328, 7.604, 23.676], [7.077, 4.1, 20.096], [6.978, 9.402, 17.912], [8.147, 0.604, 23.636], [6.035, 0.757, 17.703], [4.183, 2.353, 23.248], [4.459, 0.156, 18.904], [2.931, 5.85, 21.656], [7.096, 0.664, 19.899], [1.52, 4.101, 22.141], [2.937, 9.364, 21.658], [7.23, 5.425, 17.912], [5.664, 9.356, 21.866], [8.524, 2.219, 19.57], [9.733, 9.258, 17.723], [2.889, 4.105, 23.614], [9.44, 2.349, 23.258], [0.404, 5.85, 21.858], [7.093, 7.54, 19.896], [8.143, 7.604, 23.631], [6.774, 4.104, 22.157], [0.085, 4.1, 23.675], [9.562, 4.069, 19.605], [2.936, 2.351, 21.657], [1.718, 0.697, 16.218], [2.889, 7.605, 23.608], [1.872, 2.556, 17.916], [8.335, 9.343, 19.531], [9.636, 7.3, 15.32], [9.438, 5.85, 23.257], [9.615, 7.7, 19.842], [8.142, 4.103, 23.631], [8.192, 9.361, 21.675], [0.401, 4.177, 18.107], [0.09, 0.6, 23.678], [4.088, 7.987, 16.751], [6.778, 0.605, 22.16], [1.794, 4.051, 19.968], [5.663, 2.354, 21.867], [6.773, 7.604, 22.158], [9.733, 6.052, 17.972], [5.763, 7.407, 17.853], [5.575, 10.199, 14.101], [1.72, 5.845, 18.074], [3.301, 2.094, 16.159], [1.653, 9.898, 14.642], [3.943, 8.88, 11.555], [9.873, 4.114, 16.307], [4.6, 5.576, 18.0], [8.566, 2.513, 16.123], [0.43, 7.054, 13.667], [8.515, 6.866, 10.447], [9.67, 0.46, 19.697], [5.976, 10.415, 12.138], [7.534, 2.69, 12.48], [1.412, 8.155, 11.992], [7.707, 4.057, 14.786], [10.134, 7.926, 10.806], [1.749, 9.268, 18.165], [1.92, 7.797, 15.079], [8.465, 5.754, 16.076]]}, "structure_after_r2SCAN": {"cell_angstrom": [10.5, 10.5, 29.0], "elements": "O O O Si O Si O Si O O O Si Si O Si O Si O O Si O O O Si Si O O O Si Si O Si O Si O Si O Si O Si O O Si O Si O O O O Si O O O O O O O O O O Si O Si O Si O O O O O Si O Hf Hf O Hf O O O O O O Hf O Hf Hf O Hf O Hf O O O O O Hf Hf Hf O O Hf O Hf O O O O Hf Hf O O O Hf O O O Hf O O Hf O O O Hf O O O O O O Hf O Hf O O O Hf O O Hf O O Hf O In In O In In O O O In In O O O O O O In O O In", "tags": "11101001101000111110100100000011100101010110010010110101001111001000111022211212212212111122111211121212112121212212112221222121211121221212122111111111111111111111", "positions_angstrom": [[2.57, 5.844, 10.039], [3.344, 3.614, 14.84], [4.643, 0.315, 9.918], [3.048, 6.274, 8.552], [6.058, 6.143, 10.154], [3.704, 4.766, 6.087], [3.866, 1.414, 7.597], [2.58, 9.286, 11.478], [10.236, 9.84, 14.472], [5.513, 8.206, 5.472], [7.448, 5.27, 12.322], [8.765, 9.824, 6.405], [5.03, 0.634, 8.414], [2.208, 0.648, 5.648], [9.209, 9.635, 13.179], [7.508, 7.247, 15.916], [5.686, 7.352, 9.11], [9.08, 0.459, 12.314], [8.364, 1.49, 9.963], [8.962, 6.721, 6.596], [3.303, 4.94, 12.489], [8.94, 5.704, 7.876], [10.147, 10.12, 5.56], [2.156, 4.957, 11.341], [7.987, 1.631, 8.391], [7.657, 6.452, 5.625], [0.04, 3.918, 9.033], [5.44, 9.821, 7.522], [5.764, 9.775, 5.915], [8.961, 4.293, 8.672], [9.679, 8.258, 12.527], [5.343, 9.67, 10.83], [0.844, 1.435, 9.337], [3.611, 1.467, 5.997], [2.461, 5.691, 5.484], [3.84, 7.534, 15.172], [8.666, 0.412, 7.594], [7.124, 3.928, 13.171], [1.766, 6.825, 7.73], [0.907, 10.315, 9.191], [6.324, 6.992, 7.669], [7.998, 4.346, 9.961], [4.117, 4.636, 13.858], [6.371, 1.542, 8.464], [6.106, 6.777, 6.064], [8.186, 0.438, 16.014], [8.414, 3.063, 7.742], [5.112, 5.533, 5.661], [2.205, 9.781, 9.995], [1.471, 6.856, 6.122], [6.207, 8.696, 9.859], [10.123, 9.569, 9.784], [4.819, 0.511, 5.32], [0.771, 5.527, 12.006], [8.879, 8.308, 7.001], [2.322, -0.073, 12.598], [3.632, 4.993, 7.707], [3.628, 3.132, 5.674], [7.82, 9.272, 13.995], [10.108, 2.659, 11.393], [8.734, 1.808, 11.483], [4.332, 6.091, 14.59], [1.202, 9.896, 6.067], [1.726, 8.403, 5.587], [7.525, 5.702, 10.737], [1.096, 9.805, 7.671], [4.09, 7.516, 8.75], [7.354, 10.024, 5.588], [5.54, 3.925, 13.489], [1.964, 3.445, 10.769], [0.62, 2.83, 10.12], [10.402, 6.494, 5.854], [4.742, 9.129, 22.836], [9.999, 9.124, 22.848], [5.889, 0.376, 23.27], [3.718, 9.017, 19.112], [5.049, 2.311, 17.566], [0.962, 2.124, 21.451], [10.316, 1.929, 17.489], [6.214, 5.628, 21.451], [5.885, 3.879, 23.265], [4.842, 7.391, 19.25], [4.738, 5.626, 22.835], [8.745, 2.124, 21.265], [8.754, 8.85, 15.825], [2.08, 0.376, 21.733], [4.859, 3.866, 19.626], [1.033, 7.364, 17.977], [2.419, 0.509, 19.523], [8.934, 5.675, 19.174], [0.965, 9.126, 21.452], [8.74, 5.628, 21.264], [2.313, 7.282, 19.601], [7.65, 2.365, 17.572], [5.437, 0.664, 15.58], [2.074, 7.375, 21.729], [6.266, 3.882, 18.176], [3.627, 2.271, 19.166], [4.191, 8.822, 14.233], [3.448, 0.381, 23.208], [1.178, 0.393, 17.849], [0.642, 7.37, 23.263], [3.68, 5.612, 19.097], [5.884, 7.376, 23.266], [7.621, 3.863, 19.701], [7.406, 9.17, 17.572], [8.703, 0.376, 23.226], [6.512, 0.579, 17.385], [4.739, 2.126, 22.838], [4.932, -0.042, 18.575], [3.488, 5.622, 21.246], [7.597, 0.471, 19.482], [2.076, 3.874, 21.73], [3.493, 9.137, 21.248], [7.702, 5.25, 17.588], [6.22, 9.129, 21.456], [9.026, 2.043, 19.167], [10.148, 9.057, 17.372], [3.445, 3.877, 23.204], [9.996, 2.122, 22.847], [0.96, 5.623, 21.447], [7.626, 7.331, 19.526], [8.699, 7.377, 23.221], [7.33, 3.877, 21.747], [0.642, 3.873, 23.265], [10.104, 3.863, 19.184], [3.492, 2.124, 21.247], [2.105, 0.537, 15.922], [3.446, 7.378, 23.198], [2.351, 2.356, 17.571], [8.854, 9.13, 19.14], [9.94, 7.156, 15.094], [9.994, 5.622, 22.846], [10.142, 7.477, 19.429], [8.698, 3.875, 23.221], [8.748, 9.134, 21.265], [0.882, 3.968, 17.639], [0.646, 0.373, 23.268], [4.389, 7.873, 16.649], [7.334, 0.377, 21.75], [2.329, 3.856, 19.577], [6.219, 2.126, 21.457], [7.329, 7.377, 21.748], [10.214, 5.831, 17.552], [6.205, 7.204, 17.555], [5.843, 9.97, 13.91], [2.203, 5.611, 17.644], [3.705, 1.908, 15.836], [1.924, 9.707, 14.426], [4.128, 8.799, 11.457], [10.281, 3.913, 15.881], [5.066, 5.361, 17.602], [8.992, 2.298, 15.744], [0.702, 6.949, 13.486], [8.586, 6.824, 10.417], [10.16, 0.275, 19.343], [6.188, 10.373, 11.988], [7.618, 2.597, 12.382], [1.647, 7.988, 11.816], [7.896, 3.905, 14.636], [10.31, 7.769, 10.614], [2.169, 9.079, 17.798], [2.154, 7.628, 15.032], [8.81, 5.542, 15.737]]}, "run_times": ["melt and quench of 2 cells with the learned potential PET-MAD, 64 runs (164 atoms): 2,241 to 4,167 s each on 4 vCPUs (AMD EPYC, Intel Xeon).", "r²SCAN relaxation, 127 runs (164 atoms): 98 to 1,196 s each on 16 vCPUs (AMD EPYC, Intel Xeon).", "HSE06 single point, 4 runs (164 atoms): 420 to 508 s each on 16 vCPUs (AMD EPYC)."]}